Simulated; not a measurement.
{"step": "Mo(acac)3* + O* → Mo(CH3C(O)CC(CH3)O)(acac)2* + OH*", "abbreviations": {"acac": "acetylacetonate, C5H7O2"}, "face": "Mo(110)", "about": "Part of a network of reactions for the thermal atomic layer deposition of Mo on itself. The slab was cut from the crystal at rev-vdW-DF2's lattice (a = 3.149 Å), and is 6.7 Å thick, with its lowest 50% of atoms held. In rev-vdW-DF2's tests of this slab with Cl, CO and an adatom, a finer k-mesh than the energies' moved an energy of adsorption by up to 0.03 eV (1.5%), a wider cell (where the site was the same) by 0.02 eV (0.8%), and more held layers by 0.02 eV (0.9%), where the percentages are of those energies' mean size. ", "method": "Plane-wave PAW DFT in our DFT code. rev-vdW-DF2 made the structures and vibrations, from starts that learned potentials proposed, and r²SCAN+rVV10, optB88-vdW and RPBE are single points on those structures. optB88-vdW is close kin to rev-vdW-DF2, so their agreement shows little, and RPBE has no dispersion, so it binds large fragments too weakly. A star marks what is adsorbed. Each fragment is alone in its cell on a clean face, where a film that grows is crowded and rough. Energies are electronic, with no zero-point energy unless they say so. The slab is Mo100, with its lowest 50 atoms held, in a cell of 1.75 nm² by 27.5 Å, with a dipole correction. Its k-mesh is 2×2 shifted for structures and 3×3 for energies, which are extrapolated from a Gaussian smearing of 0.2 eV. Each energy had a search for lower electronic states. rev-vdW-DF2's also tested for a magnet, and the other methods have spin only where it found one. Wavenumbers are with the slab held still, so by the reduced mass the stretch of a bond to one of its atoms is too low, by up to about half where that atom is much the lighter. Reactants and products are each at their lowest found, and apart, from runs that aren't among those timed here. For a metal complex that any cycle doses, a whole silane, H2, O2, O3 and N2O, that is only among the forms in which it lands from the gas. Atoms count as bonded within 1.22 times the sum of their covalent radii plus 0.1 Å, and hollows of different stacking aren't told apart.", "search": "The learned potential PET-MAD began 18 scans and 40 guesses with the bonds half made, and refined the lowest, which it also tried at 24 other places. Another learned potential climbed from 32 copies of the lowest tops. DFT tried 2 of the lowest paths, and a lower one may exist. Moves between sites and conformers are taken to be faster than the step. One calculator jumped between all these structures, which is the likely cause of any warning on its trajectory's energy.", "known_errors": ["Against 15 barriers of small molecules on Ru, Rh, Ir and NiAl, derived from measurements (three are those of functionals that match molecular beams, one of them RPBE), the mean absolute error was 0.41 eV (46% of the mean size) in rev-vdW-DF2, 0.50 (55%) in r²SCAN+rVV10, 0.35 (39%) in optB88-vdW and 0.16 (18%) in RPBE. On average rev-vdW-DF2 put the 7 from the gas 0.56 eV (77%) too low, the 5 splittings on the surface 0.29 eV (31%) too low and the 3 recombinations 0.28 eV (22%) too high. In rev-vdW-DF2, 29 differences between them of over 0.2 eV (0.87 on average) were 58% off, and 86% had the right sign. So rev-vdW-DF2 missed our pass mark (0.2 eV and 25%, with differences under 50% off and 85% right in sign). RPBE met it. Trends between faces are barely tested. No measured case had a halogen, a precursor or a large ligand, or was on Mo or a silicide.", "In all 26 whole reactions that were checked against tabulated enthalpies (of metal halides, carbonyls and RuO₄), all four methods put the way from the gaseous precursor to the film too far uphill, by a mean 1.6 to 1.9 eV a molecule (47% to 57% of the mean size). Their spread doesn't show this error, and how it's shared among the steps is unknown.", "A random 162 steps were searched again on PET-MAD alone, about three times as hard and from another seed. In rev-vdW-DF2 its top was over 0.1 eV lower (about 14% of a typical barrier) in 24, and that much higher in 11. Only 10 of the lower ones were converged saddles that lead to the products, and those were at most 0.5 eV lower.", "As a test of the program alone, VASP made r²SCAN+rVV10 single points on the same structures for 1099 steps of smaller fragments without spin. Its barriers differed from our DFT code's by a mean 0.004 eV (0.6% of their mean size), and by at most 0.03."], "outcome": "The top is a saddle that was converged on DFT's forces, with a negative curvature along its mode. DFT relaxations from its two sides gave the structures before and after it. Those could stop at 0.05 eV/Å, so either may be a shelf and no true minimum.", "top_above_the_reactants_eV": {"rev-vdW-DF2": 1.73, "r²SCAN+rVV10": 1.79, "optB88-vdW": 1.77, "RPBE": 1.8, "range": "0.07 eV, 4% of their mean size (0.06 eV without RPBE)"}, "reaction_energy_eV": {"rev-vdW-DF2": 0.8, "r²SCAN+rVV10": 0.98, "optB88-vdW": 0.86, "RPBE": 1.15, "range": "0.35 eV, 37% of their mean size (0.18 eV without RPBE)", "signs": "agree"}, "rates": {"about": "By transition-state theory, at kT/h over the highest in free energy of the top and the two sides, with no tunnelling, diffusion or count of equivalent paths. Where two fragments meet, a constant is per site, and is to be multiplied by both coverages. The adsorbate's atoms vibrate harmonically on a rigid slab, with imaginary modes and those under 50 cm⁻¹ raised to that, which understates the entropy of what is loosely bound.", "°C": [200, 300, 400], "forward": {"rev-vdW-DF2_zero_point_change_to_the_top_eV": -0.12, "rev-vdW-DF2_prefactor_over_the_top_at_300_°C_per_s": "2.6e+12", "log10_rate_constant_per_s": {"rev-vdW-DF2": [-4.7, -1.7, 0.4], "r²SCAN+rVV10": [-5.5, -2.3, -0.1], "optB88-vdW": [-5.2, -2.1, 0.1], "RPBE": [-5.5, -2.4, -0.1], "range": [0.8, 0.7, 0.5], "range_without_RPBE": [0.8, 0.6, 0.5]}}, "backward": {"rev-vdW-DF2_zero_point_change_to_the_top_eV": -0.07, "rev-vdW-DF2_prefactor_over_the_top_at_300_°C_per_s": "2.1e+12", "log10_rate_constant_per_s": {"rev-vdW-DF2": [3.3, 4.8, 5.9], "r²SCAN+rVV10": [4.5, 5.8, 6.7], "optB88-vdW": [3.4, 4.9, 6.0], "RPBE": [6.2, 7.2, 7.9], "range": [2.9, 2.4, 2.0], "range_without_RPBE": [1.2, 1.0, 0.8]}}}, "in_rev-vdW-DF2": {"apart": {"Mo(acac)3*": "Mo to 4 Mo; H to 1 Mo (×3); C to 2 Mo; O to 1 Mo (×5); C to 1 Mo (×5); C to 3 Mo (×2)", "O*": "O to 3 Mo", "Mo(CH3C(O)CC(CH3)O)(acac)2*": "Mo to 4 Mo; C to 2 Mo (×4); O to 1 Mo (×3); C to 1 Mo (×5); H to 1 Mo; O to 2 Mo (×2); C to 3 Mo", "OH*": "O to 3 Mo"}, "along_the_path": {"before": {"eV_against_the_top_on_the_structures_mesh": -1.5, "parting_C8–H9_Å": 1.09, "forming_H9–O44_Å": 2.25, "bonded": "Mo to 4 Mo; C to 1 Mo (×5); H to 1 Mo (×3); C to 2 Mo (×3); O to 1 Mo (×5); O to 3 Mo"}, "top": {"eV_against_the_top_on_the_structures_mesh": 0.0, "parting_C8–H9_Å": 1.63, "forming_H9–O44_Å": 1.1, "bonded": "Mo to 4 Mo; C to 1 Mo (×6); H to 1 Mo (×4); C to 2 Mo (×2); O to 1 Mo (×5); C to 3 Mo; O to 2 Mo"}, "after": {"eV_against_the_top_on_the_structures_mesh": -0.02, "parting_C8–H9_Å": 1.9, "forming_H9–O44_Å": 1.02, "bonded": "Mo to 4 Mo; C to 1 Mo (×6); H to 1 Mo (×4); C to 2 Mo (×2); O to 1 Mo (×5); C to 3 Mo; O to 2 Mo"}}, "at_the_top": {"bonds_to_the_slab_Å": {"Mo1–Mo(s)": [2.61, 2.63, 2.85, 3.05], "C2–Mo(s)": [2.62], "H3–Mo(s)": [2.1], "C6–Mo(s)": [2.52, 2.6], "O7–Mo(s)": [2.14], "C8–Mo(s)": [2.16], "C10–Mo(s)": [2.5], "C11–Mo(s)": [2.69], "H13–Mo(s)": [2.1], "O15–Mo(s)": [2.16], "H18–Mo(s)": [2.16], "C20–Mo(s)": [2.55, 2.64], "O21–Mo(s)": [2.02], "C22–Mo(s)": [2.27], "C24–Mo(s)": [2.5, 2.63, 2.68], "C25–Mo(s)": [2.59], "H28–Mo(s)": [2.04], "O29–Mo(s)": [2.09], "O43–Mo(s)": [2.2], "O44–Mo(s)": [2.08, 2.09]}, "own_bonds_Å": {"C2–H3": 1.15, "C2–C6": 1.51, "Mo1–O7": 2.08, "C6–O7": 1.42, "C6–C8": 1.43, "C8–C10": 1.41, "C10–C11": 1.5, "C11–H13": 1.14, "Mo1–O15": 2.06, "C10–O15": 1.39, "C16–C20": 1.51, "C20–O21": 1.35, "C20–C22": 1.43, "C22–C24": 1.46, "C24–C25": 1.5, "C25–H28": 1.16, "Mo1–O29": 2.1, "C24–O29": 1.39, "C30–C34": 1.51, "Mo1–O35": 2.11, "C34–O35": 1.28, "C34–C36": 1.41, "C36–C38": 1.4, "C38–C39": 1.49, "Mo1–O43": 2.12, "C38–O43": 1.31}, "bader_charge_e": -3.4, "bader_charges_e": {"Mo1": 1.43, "C2": -0.04, "C6": 0.24, "O7": -1.07, "C8": -0.36, "C10": 0.33, "C11": -0.04, "O15": -1.09, "C16": -0.03, "C20": 0.47, "O21": -1.08, "C22": -0.17, "C24": 0.33, "C25": -0.04, "O29": -1.1, "C30": 0.02, "C34": 0.76, "O35": -1.13, "C36": -0.03, "C38": 0.66, "C39": 0.0, "O43": -1.17, "O44": -1.16}, "work_function_eV": {"clean": 4.84, "with_it": 3.52}, "d_band_centre_of_the_bonded_atoms_when_clean_eV": -0.2, "moment_of_the_cell_μB": 0.58, "largest_move_of_a_slab_atom_Å": 0.14, "wavenumbers_cm-1": "340i 52 63 83 94 102 110 122 126 135 154 157 175 179 187 196 207 211 219 226 230 232 248 249 254 257 262 266 274 282 295 296 298 310 314 323 348 375 390 404 419 436 440 445 453 462 492 509 513 550 563 564 567 605 627 631 652 695 744 776 805 845 849 863 919 924 938 947 959 969 984 986 989 1003 1006 1010 1011 1030 1041 1069 1088 1157 1173 1182 1182 1188 1255 1256 1296 1299 1306 1318 1323 1343 1349 1362 1364 1369 1381 1393 1396 1404 1410 1416 1422 1426 1473 1477 1496 1496 1516 1527 2246 2424 2445 2533 2780 2910 2925 2929 2941 2950 2952 3003 3027 3034 3035 3048 3049 3053 3072 3110", "structure_Å": "Mo1 0.00 0.00 2.06; C2 2.46 -3.60 2.68; H3 3.40 -3.67 2.03; H4 2.19 -4.61 3.00; H5 2.84 -3.02 3.53; C6 1.27 -2.88 2.09; O7 1.47 -1.47 2.16; C8 -0.02 -3.49 2.26; H9 -0.29 -5.08 2.08; C10 -1.27 -2.85 2.17; C11 -2.51 -3.53 2.66; H12 -2.85 -3.00 3.58; H13 -3.44 -3.40 2.01; H14 -2.36 -4.59 2.88; O15 -1.45 -1.47 2.14; C16 1.57 6.05 2.75; H17 0.94 6.16 3.66; H18 1.15 6.88 2.09; H19 2.61 6.29 3.00; C20 1.39 4.66 2.20; O21 0.10 4.26 2.10; C22 2.47 3.74 2.34; H23 3.38 4.11 2.83; C24 2.39 2.31 2.09; C25 3.47 1.43 2.66; H26 4.21 2.01 3.23; H27 3.01 0.65 3.29; H28 4.12 0.80 1.94; O29 1.11 1.78 2.11; C30 -0.05 0.59 6.43; H31 1.03 0.76 6.54; H32 -0.59 1.27 7.10; H33 -0.25 -0.45 6.72; C34 -0.44 0.79 4.98; O35 0.13 -0.02 4.16; C36 -1.35 1.80 4.64; H37 -1.71 2.43 5.45; C38 -1.87 2.09 3.38; C39 -2.83 3.21 3.18; H40 -3.07 3.73 4.12; H41 -2.37 3.96 2.49; H42 -3.76 2.85 2.71; O43 -1.56 1.41 2.30; O44 -0.49 -6.06 1.62; Mo(s) 0.86 1.48 0.05; Mo(s) 1.71 -1.11 0.07; Mo(s) -1.88 1.43 0.13; Mo(s) -1.11 -1.19 0.02; Mo(s) 2.66 -3.72 0.07; Mo(s) -0.08 -3.64 0.11; Mo(s) -2.87 -3.73 0.01; Mo(s) 1.74 6.60 0.03; Mo(s) -0.10 4.08 0.10; Mo(s) 2.67 4.00 0.10; Mo(s) 3.59 1.44 0.07; Mo(s) -1.91 -6.31 0.10; Mo(s) 0.83 -6.37 0.04"}}, "notes": ["Whatever has over nine atoms other than H is in a wider cell than the rest. Each energy is taken against its own cell's clean slab."], "run_times": ["a search for a fragment's poses with the learned potential PET-MAD (143 atoms): 2,936 s on 16 vCPUs (AMD EPYC).", "a search for a step's saddles with the learned potential PET-MAD (144 atoms): 2,442 s on 16 vCPUs (AMD EPYC).", "rev-vdW-DF2 search for a saddle and its ends in our DFT code, with the learned potential PET-MAD choosing the steps (144 atoms): 4,250 s on 16 vCPUs (AMD EPYC).", "rev-vdW-DF2 relaxation of a slab in our DFT code (100 atoms): 112 s on 16 vCPUs (AMD EPYC).", "rev-vdW-DF2 single point on a slab in our DFT code, with a search for lower electronic states, 2 runs (100 atoms): 46 to 698 s each on 16 vCPUs (AMD EPYC).", "r²SCAN+rVV10 single point on a slab in our DFT code, with a search for lower electronic states (100 atoms): 342 s on 16 vCPUs (AMD EPYC).", "optB88-vdW single point on a slab in our DFT code, with a search for lower electronic states (100 atoms): 82 s on 16 vCPUs (AMD EPYC).", "RPBE single point on a slab in our DFT code, with a search for lower electronic states (100 atoms): 78 s on 16 vCPUs (AMD EPYC).", "searches for saddles and their ends with a learned potential, and not DFT (144 atoms): 24 s on one shared H100.", "rev-vdW-DF2 single point on a slab in our DFT code, with a search for lower electronic states (144 atoms): 1,303 s on 32 vCPUs (Intel Xeon).", "r²SCAN+rVV10 single point on a slab in our DFT code, with a search for lower electronic states (144 atoms): 316 s on 32 vCPUs (AMD EPYC).", "optB88-vdW single point on a slab in our DFT code, with a search for lower electronic states (144 atoms): 1,192 s on 32 vCPUs (Intel Xeon).", "RPBE single point on a slab in our DFT code, with a search for lower electronic states (144 atoms): 241 s on 32 vCPUs (Intel Xeon).", "rev-vdW-DF2 force constants of an adsorbate by finite differences in our DFT code, 8 runs (144 atoms): 2,471 to 4,249 s each on 16 vCPUs (AMD EPYC)."]}